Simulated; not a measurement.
{"formula": "MgAu", "space_group": "Pm-3m", "property": "phonon-limited electrical resistivity", "method": {"name": "Harmonic phonons and their coupling to the electrons by linear response in PBEsol, with spin–orbit coupling, and then the Boltzmann equation, whose result our own script scales to the converged plasma energy", "program": "dft", "known_error": "In our tests on 16 heavy metals it gave 0.6 to 1.3 times the measured resistivities, and typically 0.85 times."}, "notes": ["The mesh of phonons stands for a supercell 14 Å wide. The electrons' smearing of 0.4 eV, with which the phonons were calculated, can hide a weak charge-density wave. For the sums over the Fermi surface, the phonons and their coupling were interpolated onto a much denser mesh.", "The wire is a square one along an edge of the cubic cell, whose walls scatter every electron diffusely. Wires in other directions may differ: in our two tests on cubic metals, they gave up to 7% more in NiAl, and about twice as much in ReO₃.", "In our tests on 19 superconductors, which were without spin–orbit coupling, λ in PBEsol missed the value inferred from experiment by a factor of 1.4 on average.", "It's in PBEsol since we don't run r²SCAN's linear response with spin–orbit coupling."], "caution": "Some of these results are doubtful; see the notes after them.", "structure": {"cell": {"a": 3.271}, "sites": [["Mg", "1a", 0, 0, 0], ["Au", "1b", 0.5, 0.5, 0.5]], "relaxed_in": "r²SCAN", "starting_structure": "a measured one from the Crystallography Open Database"}, "values": {"resistivity_300K_microohm_cm": 7.0, "resistivity_rise_300K_percent_per_K": 0.34, "resistivity_77K_microohm_cm": 1.6, "resistivity_of_8nm_wire_along_best_of_three_axes_300K_microohm_cm": 16, "current_weighted_mean_free_path_300K_nm": 14, "drude_lifetime_300K_fs": 9.5, "electronic_thermal_conductivity_by_wiedemann_franz_300K_W_per_m_K": 100, "plasma_energy_eV": 8.6, "root_mean_square_fermi_speed_1e6_m_per_s": 1.31, "states_of_both_spins_at_fermi_level_per_eV_per_atom": 0.28, "electron_phonon_coupling_lambda": 0.43, "transport_electron_phonon_coupling": 0.48, "phonon_energy_below_which_half_of_the_transport_coupling_lies_meV": 6.2, "phonon_energy_below_which_half_of_the_resistivity_at_77K_lies_meV": 6.0}, "ground_state": {"method": "r²SCAN", "program": "dft", "energy_above_hull_meV_per_atom": 0, "magnetic_order": "none"}, "notes_on_the_results": {"notes": ["The values aren't for the structure given, but for the one to which it relaxes again in PBEsol without spin–orbit coupling, where its volume is 1.2% smaller.", "In μΩ cm, the resistivity is 1207 times the transport coupling, λ_tr, over the square of the plasma energy in eV, times 0.99 for how fully 300 K excites the phonons, and times 0.90 for the rest: the current favours the states that scatter least, and the bands change within kT of the Fermi level. The rise with temperature and the value at 77 K are by Ziman's formula, which at 77 K lay 10 to 80% above the full Boltzmann equation in our tests.", "The mean free path isn't scaled to the converged plasma energy, and its convergence with the mesh for the Fermi surface wasn't checked. With an eighth of the points on the mesh for the Fermi surface, the resistivity comes out within 1%, and the wire's differs by under 1%. The full mesh's density of states is within 3% of the converged one. The phonons' own mesh wasn't refined. At q = (0.5, 0, 0) and q = (0.5, 0.5, 0) in the reciprocal axes of the cell that is given, where a distortion would double the primitive cell, the phonons are merely interpolated, so an instability there could be missed.", "The remaining notes are on the crystal's structure and ground state.", "Learned potentials relaxed some other structures of this formula and put them higher, and DFT didn't calculate them, so one may still be lower."]}, "run_times": {"this_property": ["PBEsol single point (2 atoms, 256 k-points): 4 s on 4 vCPUs (AMD EPYC).", "PBEsol relaxation, 2 runs (2 atoms): 6 s (2,916 k-points, 5 steps) and 8 s (6,912 k-points, 4 steps) on 4 vCPUs (AMD EPYC).", "PBEsol+SOC DFPT electron–phonon coupling with its ground state, Boltzmann resistivity and Eliashberg equations (2 atoms, 1,458 k-points, 54-point q-mesh, 35,152-point fine k- and q-mesh): 8.9 min on 60 vCPUs (Intel Xeon).", "Together these used 9.0 vCPU-hours."]}}